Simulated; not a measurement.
{"formula": "Ag2ZrTe3", "space_group": "P2_1/m", "property": "relaxed structure and formation energy", "method": {"name": "r²SCAN+rVV10", "program": "dft", "known_error": "On layered crystals in our tests, it missed measured formation enthalpies by 0.08 eV per atom and volumes by 1.9% on average. Its competing phases and elements may have used any of our builds. Put on one zero, their energies agreed within 0.13 meV per atom in nine of ten, but about one magnetic run in fifty ended in another state."}, "notes": ["A learned potential took the relaxation's first steps, and DFT finished it. No distortion of lower symmetry was looked for, except any that an order of spins or orbitals brings, so the crystal may be unstable against one.", "The values with spin–orbit coupling rest on a further run, with no atom moved. All the others leave it out.", "The hull is built from a list of measured and predicted phases of these elements, in the same method. Most of those were relaxed by a learned potential and then loosely by DFT, which in a few left the potential's cell as it was.", "In our tests the cohesive energies of 22 transition metals missed by 0.4 eV per atom on average, and a compound carries its elements' errors in proportion.", "A label such as Ag1 counts that element's sites, in the structure's order.", "The formation energy is relative to fcc Ag, ω-Zr (lower in r²SCAN+rVV10 than its usual form) and trigonal Te.", "r²SCAN+rVV10 puts Cu's and Ag's filled d levels too high, so such a compound's gap is typically 0.6 to 1.1 eV too narrow, and can close."], "caution": "Some of these results are doubtful; see the notes after them.", "values": {"formation_energy_eV_per_atom": -0.525, "energy_above_hull_meV_per_atom": 44, "cohesive_energy_eV_per_atom": 3.83, "band_gap_eV": 0.34, "gap_is_direct": false, "least_direct_gap_eV": 0.38, "density_g_per_cm3": 6.67, "volume_Å3_per_atom": 28.6, "magnetic_order": "none", "formation_energy_with_spin_orbit_eV_per_atom": -0.52, "band_gap_with_spin_orbit_eV": 0.34, "least_direct_gap_with_spin_orbit_eV": 0.37, "dimensions_of_bonding": 2, "is_polar": false, "nearest_neighbours_Å": {"Zr–Te": 2.74, "Ag–Te": 2.78}, "neighbours": {"Ag1": "4 Te (1 at 2.80, 2 at 2.84 and 1 at 2.95 Å), 2 Ag at 2.89 Å and 3 Zr (1 at 3.20 and 2 at 3.26 Å) [AgTe₄ tetrahedron, angles 92 to 120°]", "Ag2": "4 Te (1 at 2.78, 2 at 2.82 and 1 at 2.86 Å), 2 Ag at 2.91 Å and 2 Zr at 3.19 Å [AgTe₄ tetrahedron, angles 93 to 118°]", "Zr": "5 Te (1 at 2.74, 2 at 2.94 and 2 at 2.99 Å) and 5 Ag (2 at 3.19, 1 at 3.20 and 2 at 3.26 Å)", "Te1": "1 Zr at 2.74 Å and 3 Ag (2 at 2.82 and 1 at 2.86 Å)", "Te2": "3 Ag (2 at 2.84 and 1 at 2.95 Å) and 2 Zr at 2.99 Å", "Te3": "2 Ag at 2.78 and 2.80 Å and 2 Zr at 2.94 Å"}, "lowest_mixture_of_other_formulas": [{"formula": "Ag2Te", "space_group": "P2_1/c", "share_of_atoms": 0.5, "formation_energy_eV_per_atom": -0.081, "structure_is_from": "the Materials Project"}, {"formula": "ZrTe2", "space_group": "P-3m1", "share_of_atoms": 0.5, "formation_energy_eV_per_atom": -1.057, "structure_is_from": "the Materials Project"}], "energy_above_that_mixture_meV_per_atom": 44}, "structure": {"cell": {"a": 7.793, "b": 4.093, "c": 10.917, "beta": 99.71}, "sites": [["Ag", "2e", 0.0625, 0.25, 0.4249], ["Ag", "2e", 0.5952, 0.25, 0.0784], ["Zr", "2e", 0.2347, 0.25, 0.7121], ["Te", "2e", 0.5806, 0.25, 0.8153], ["Te", "2e", 0.7023, 0.25, 0.4749], ["Te", "2e", 0.9511, 0.25, 0.1674]], "relaxed_in": "r²SCAN+rVV10", "before_relaxation": {"source": "a calculated one from the Alexandria database", "space_group": "P2_1/m", "cell": {"a": 8.139, "b": 4.128, "c": 11.28, "beta": 102.06}, "sites": [["Ag", "2e", 0.0592, 0.25, 0.4279], ["Ag", "2e", 0.5954, 0.25, 0.0805], ["Zr", "2e", 0.2361, 0.25, 0.7105], ["Te", "2e", 0.5728, 0.25, 0.8197], ["Te", "2e", 0.7069, 0.25, 0.4715], ["Te", "2e", 0.9418, 0.25, 0.1757]]}}, "notes_on_the_results": {"notes": ["With a gap as narrow as this crystal's, r²SCAN+rVV10 can put the wrong valley lowest, as it does in Ge.", "Through its 4 Te, Ag1 shares edges with 2 Ag and 3 Zr, and corners with 3 Ag (Ag–Te–Ag 92 to 118°) and 2 Zr. Through its 4 Te, Ag2 shares edges with 2 Ag and 2 Zr, and corners with 3 Ag (Ag–Te–Ag 93 to 118°) and 1 Zr. Through its 5 Te, Zr shares edges with 5 Ag and 2 Zr, and corners with 3 Ag.", "The strongest bonds, judged by their lengths, form layers, and the shortest contact between those is Te–Te at 3.87 Å.", "Another structure of this formula, one built by analogy with a form of Cu₂ZrTe₃, in space group C2/m, lies 38 meV per atom below the crystal. That structure has a formation energy of −0.562 eV per atom and 27.8 Å³ per atom, and is listed with 12 atoms in its primitive cell. On its own mesh of k-points, that structure's gap is 0.7 eV in r²SCAN+rVV10 (a full calculation, which looks between those k-points, may find it up to 1 eV narrower, or closed).", "No moments survive from a start with parallel spins.", "The band gap is indirect, from the zone-boundary point k = (0.5, 0, 0) to a point near k = (0.23, 0, −0.41). The least direct gap lies at a point near k = (0.29, 0, −0.38). Here k is in the reciprocal axes of the conventional cell.", "Spin–orbit coupling changes the gap by at most a third, and on average narrows the direct gaps by under a third of the least one, so the bands are taken not to be inverted by it."]}, "run_times": {"relaxation_and_ground_state": ["The learned potential PET-MAD, first guess at the structure, which DFT may not use (12 atoms): 14 s on 4 vCPUs (AMD EPYC).", "r²SCAN+rVV10 single point, 4 runs (12 atoms): from 7 s (36 k-points, light settings) to 24 s (24 k-points, spin-polarised) on 4 vCPUs, summing to 59 s.", "r²SCAN+rVV10 single point (12 atoms, 144 k-points): 9 s on 16 vCPUs (Intel Xeon).", "r²SCAN+rVV10 relaxation, 2 runs (12 atoms): 11 s (120 k-points, 2 steps) and 23 s (60 k-points, 8 steps) on 16 vCPUs (Intel Xeon).", "r²SCAN+rVV10 single point with band energies, 2 runs (12 atoms, 72 k-points): 8 s (bands at 37 k-points) and 20 s (bands at 136 k-points) on 16 vCPUs.", "r²SCAN+rVV10+SOC single point with band energies, 2 runs (12 atoms, 36 k-points): 18 s (bands at 13 k-points) and 26 s (with a search for the band edges over many further k-points) on 16 vCPUs (Intel Xeon).", "Together these used 36 vCPU-minutes."]}}